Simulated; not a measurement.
{"formula": "CoTiO3", "space_group": "R-3", "property": "the phonon spectrum, its stability, and the vibrational entropy and zero-point energy", "method": {"name": "harmonic phonons, starting from the crystal as relaxed in r²SCAN+U (U = 2.3 eV on Co and 1.4 eV on Ti)", "program": "dft", "settings": {"functional": "r2SCAN+U"}, "run_in": "r²SCAN+U", "as_run": ["The LO–TO splitting is from Born charges and ε∞ found by perturbation theory with PBEsol+U, on the crystal as relaxed in that, with a U of 3.32 eV on Co."], "by_quantity": ["standard entropy: r²SCAN+U, harmonic, at 298 K", "heat capacity: r²SCAN+U, harmonic, at constant volume, at 298 K", "highest phonon at Γ without LO–TO splitting: r²SCAN+U, harmonic"], "in_general": "Force constants come from frozen waves, after relaxing the crystal again if the functional is another, and the LO–TO splitting from Born charges. Anharmonicity is left out, so a structure that heat keeps stable can have imaginary modes. Soft modes depend strongly on the cell, and therefore on the functional. Nine in ten simple crystals' entropies lie within 6% of measured ones (76 tests; CRC Handbook; Robie and Hemingway, 1995). The DFT code gives the forces and Born charges. Our own scripts find the force constants and frequencies at the calculated wavevectors. phonopy interpolates between them, and the scripts sum over its modes."}, "notes": ["Dispersion: every mode's frequency in cm⁻¹ along three lines from Γ, in the reciprocal axes of the conventional cell, up to the wave that doubles the primitive cell. A point with * is interpolated. At ζ = 0 the modes have the field of a long wave along that line."], "structure": {"cell": {"a": 5.08, "c": 13.897}, "sites": [["Co", "6c", 0, 0, 0.1432], ["Ti", "6c", 0, 0, 0.3546], ["O", "18f", 0.0183, 0.3719, 0.9208]], "relaxed_in": "r²SCAN+U (U = 2.3 eV on Co and 1.4 eV on Ti)", "starting_structure": "a measured one from the Crystallography Open Database"}, "values": {"has_no_imaginary_phonon_by_r²SCAN+U": true, "lowest_optical_phonon_at_Γ_(negative_if_imaginary)_by_r²SCAN+U_in_cm⁻¹": 166, "highest_phonon_at_Γ_without_the_LO_shift_by_r²SCAN+U_in_cm⁻¹": 694, "lowest_phonon_among_the_waves_that_double_the_cell_(negative_if_imaginary)_by_r²SCAN+U_in_cm⁻¹": 117, "most_imaginary_phonon_(negative_or_0_if_there_is_none)_by_r²SCAN+U_in_cm⁻¹": 0, "top_of_the_phonon_spectrum_by_r²SCAN+U_in_cm⁻¹": 753, "mean_phonon_frequency_by_r²SCAN+U_in_cm⁻¹": 368, "ratio_of_the_lowest_phonon_gap's_upper_edge_to_its_lower_(1_if_there_is_no_gap)_by_r²SCAN+U": 1, "zero-point_energy_by_r²SCAN+U_in_meV_per_atom": 68.5, "vibrational_entropy_at_298_K_by_r²SCAN+U_in_J/(K·mol_of_atoms)": 17.2, "harmonic_heat_capacity_at_298_K_by_r²SCAN+U_in_J/(K·mol_of_atoms)": 18.9}, "notes_on_the_results": {"notes": ["Harmonic phonons with r²SCAN+U, by frozen waves at 4 distinct wavevectors, interpolated by phonopy from a superlattice that is at least 10 Å across. The LO–TO splitting is from Born charges and ε∞ found by perturbation theory with PBEsol+U, on the crystal as relaxed in that, with a U of 3.32 eV on Co.", "Stability: no mode is imaginary at the wavevectors that were calculated, and the interpolation finds none between them, though it can miss a weak instability to a uniform strain.", "At Γ the optical modes are at 166, 213 (×2), 232 (×2), 233, 244, 272 (×2), 302 (×2), 335 (×2), 385, 385, 421 (×2), 466 (×2), 478, 496, 514 (×2), 606 (×2), 679 and 694 cm⁻¹. That is without the field of a longitudinal wave, with which the highest is 730 cm⁻¹. The whole spectrum's top is 753 cm⁻¹.", "On the zone's boundary, where a wave doubles the cell, the lowest mode at each point is 117 cm⁻¹ at q = (0, 0, 3/2), 121 cm⁻¹ at q = (0, 1/2, 1) and 122 cm⁻¹ at q = (1/2, 0, 1/2). The softest has 52% of its kinetic energy on Ti, 33% on O and 16% on Co, and moves the atoms mostly perpendicular to c. Ti moves furthest. Here q is in the reciprocal axes of the conventional cell.", "The spectrum has no gap wider than 6 cm⁻¹.", "The mean frequency is 368 cm⁻¹. By element it is 202 for Co, 321 for Ti and 439 for O. At 298 K the root-mean-square displacement along one axis, averaged over all directions, is 0.070 Å for Co, 0.064 Å for Ti and 0.073 Å for O.", "The zero-point energy is 68.5 meV per atom, and the vibrational free energy, with it, is 46 meV per atom at 298 K, −33 at 600 K and −193 at 1000 K. At 298 K the entropy is 17.2 and the heat capacity at constant volume 18.9 J/(K·mol of atoms), which is 76% of 3R. These leave out anharmonicity, thermal expansion and the spins' part.", "Along (ζ, 0, 0), ζ = 0: 0 (×3), 166, 213 (×2), 232, 233, 235, 244, 272 (×2), 302, 335 (×2), 354, 385 (×2), 421, 463, 466 (×2), 478, 496, 514, 606 (×2), 679, 694, 726; ζ = 3/4*: 101, 126, 157, 157, 176, 198, 204, 218, 244, 261, 285, 286, 305, 334, 337, 343, 366, 379, 406, 426, 451, 466, 494, 531, 549, 565, 614, 636, 687, 744; ζ = 3/2: 121, 144, 150, 164, 168, 187, 201, 217, 239, 259, 281, 292, 318, 328, 331, 348, 372, 374, 407, 412, 448, 464, 491, 511, 576, 592, 607, 659, 701, 716.", "Along (ζ, ζ, 0), ζ = 0: as above; ζ = 1/3*: 124, 143, 145, 158, 169, 186, 200, 223, 241, 271, 293, 303, 320, 321, 332, 352, 364, 369, 398, 413, 447, 465, 471, 486, 563, 584, 639, 671, 709, 716; ζ = 1/2: 121, 144, 150, 164, 168, 187, 201, 217, 239, 259, 281, 292, 318, 328, 331, 348, 372, 374, 407, 412, 448, 464, 491, 511, 576, 592, 607, 659, 701, 716.", "Along (0, 0, ζ), ζ = 0: 0 (×3), 166, 213 (×2), 232 (×2), 244, 272 (×2), 302 (×2), 308, 335 (×2), 385, 392, 421 (×2), 466 (×2), 478, 514 (×2), 592, 606 (×2), 694, 730; ζ = 3/4*: 69 (×2), 128, 166, 181 (×2), 229, 234 (×2), 284 (×2), 289, 309 (×2), 346 (×2), 379, 387, 400 (×2), 472 (×2), 488, 530 (×2), 594 (×2), 600, 686, 743; ζ = 3/2: 117 (×2), 142 (×2), 159, 198, 233 (×2), 236, 242, 297 (×2), 315 (×2), 361 (×2), 370, 374 (×2), 385, 474 (×2), 497, 560 (×2), 568 (×2), 607, 681, 753."]}, "run_times": {"this_calculation": ["r²SCAN+U single point, 48 runs (spin-polarised): from 11 s (20 atoms, 100 k-points) to 4.7 min (40 atoms, 50 k-points) on 16 vCPUs, summing to 86 min.", "PBEsol+U single point, 4 runs (20 atoms, spin-polarised): from 12 s (32 k-points, light settings) to 18 s (49 k-points) on 4 vCPUs (Intel Xeon), summing to 63 s.", "PBEsol+U single point (20 atoms, 242 k-points, spin-polarised): 22 s on 16 vCPUs (Intel Xeon).", "PBEsol+U search for the lowest filling of the orbitals, 2 runs (20 atoms, 16 k-points, spin-polarised, light settings): 8 to 26 s each on 4 vCPUs.", "PBEsol+U relaxation (20 atoms, 49 k-points, spin-polarised, 7 steps): 1.8 min on 16 vCPUs (Intel Xeon).", "PBEsol+U single point with band energies, 2 runs (20 atoms, 242 k-points, spin-polarised): 10 s (bands at 29 k-points) and 18 s (bands at 48 k-points) on 16 vCPUs (Intel Xeon).", "PBEsol+U DFPT permittivity and Born charges with their ground state (20 atoms, 81 k-points, 200-point k-mesh for the field's response in a reduced basis, spin-polarised): 2.8 min on 16 vCPUs (AMD EPYC).", "phonopy, phonon spectrum and thermal properties from given force constants (10 atoms): 5 s on 4 vCPUs (AMD EPYC).", "phonopy, phonon dispersion from given force constants (10 atoms): 2 s on 4 vCPUs (AMD EPYC).", "Together these used 25 vCPU-hours."]}}